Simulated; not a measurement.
{"formula": "LuFe2O4", "space_group": "R-3m", "property": "relaxed structure and ground state", "method": {"name": "vdW-DF3-opt2", "program": "VASP 6.6.1", "in_general": "The crystal is relaxed with density functional theory in VASP, a plane-wave PAW code, using vdW-DF3-opt2, a nonlocal van der Waals functional, with spin. DFT starts from a learned potential's guess (PET-MAD or PET-OMat) where that lies near the starting structure, and from the starting structure too where the guess goes far. A few collinear magnetic orders are tried wherever a moment survives, and the relaxation keeps the starting symmetry unless such an order lowers it. All this is at 0 K, for perfectly ordered crystals, without zero-point energy, spin–orbit coupling or a Hubbard U. VASP gives the energies, forces and stresses, and our own optimiser moves the atoms and the cell, with the stress corrected for the finite cutoff.", "caveats": ["This functional's exchange is a GGA's, which makes a magnetic insulator's gap far too narrow, or closes it. In our test rev-vdW-DF2 gave NiCl₂ 1.0 eV, where HSE06 gave 4.2.", "The ground state's runs didn't search the filling of the open d or f shell, so a state of lower energy, perhaps with a gap, may have been missed."]}, "notes": ["This functional's exchange is a GGA's, which makes a magnetic insulator's gap far too narrow, or closes it. In our test rev-vdW-DF2 gave NiCl₂ 1.0 eV, where HSE06 gave 4.2."], "caution": "Some of these results are doubtful; see the notes after them.", "values": {"volume_Å3_per_atom": 12.0, "density_g_per_cm3": 6.93, "formation_energy_eV_per_atom": -2.159, "band_gap_eV": 0.0, "magnetic_order": "antiferromagnetic", "net_spin_moment_μB_per_formula_unit": 0.0, "largest_atomic_spin_moment_μB": 3.32}, "structure": {"cell": {"a": 3.404, "c": 25.11}, "sites": [["Lu", "3a", 0, 0, 0], ["Fe", "6c", 0, 0, 0.2128], ["O", "6c", 0, 0, 0.127], ["O", "6c", 0, 0, 0.2913]], "relaxed_in": "vdW-DF3-opt2", "starting_structure": "a calculated one from the Materials Project", "before_relaxation": {"space_group": "R-3m", "cell": {"a": 3.471, "c": 25.368}, "sites": [["Lu", "3a", 0, 0, 0], ["Fe", "6c", 0, 0, 0.2143], ["O", "6c", 0, 0, 0.1284], ["O", "6c", 0, 0, 0.293]]}}, "notes_on_the_results": {"notes": ["Relaxed LuFe₂O₄: space group R-3m, 7 atoms in the primitive cell, 12.00 Å³ per atom, 6.93 g/cm³", "Neighbours: Lu has 6 O at 2.23 Å [LuO₆ octahedron, angles 81 to 99°]. Fe has 5 O (4 at 1.97 and 1 at 2.16 Å) [FeO₅ trigonal bipyramid]. O1 has 4 Fe (3 at 1.97 and 1 at 2.16 Å). O2 has 1 Fe at 1.97 Å and 3 Lu at 2.23 Å. The shortest Fe–Fe distance is 3.04 Å, Lu–Lu 3.40 Å and Lu–Fe 3.61 Å.", "Formation energy: −2.159 eV per atom, from hcp Lu (space group P6_3/mmc), ferromagnetic bcc Fe (space group Im-3m) and O₂ molecules.", "Magnetism: undecided, since the states that were compared may fill their orbitals differently. The results here are for the one that ends lowest, which is antiferromagnetic, with no net moment. Spins are opposed in 1/3 of the Fe–Fe pairs at 3.04 Å and in 2/3 at 3.40 Å. The spins form alternating (012) layers, 2.9 Å apart. The moments within atomic spheres, whose radii are about 0.4 of each atom's shortest bond and so grow with it, are Fe ±3.32, O1 ±0.14, O2 ±0.09 μB.", "This is the lowest state found from 15 collinear starts. On the structure relaxed from parallel spins, rougher runs with fewer k-points give the states these energies in meV per Fe, by the share of Fe–Fe pairs that are opposed: 1/3 at 3.05 Å, 2/3 at 4.60 Å and 2/3 at 6.31 Å, −133; 1/3 at 3.05 Å, 2/3 at 4.60 Å and 1/3 at 6.31 Å, −132; this order (1/3 at 3.05 Å, all at 4.60 Å and 1/3 at 6.31 Å), −131; 1/3 at 3.05 Å, all at 4.60 Å and 2/3 at 6.31 Å, −130; parallel, 0; all at 3.05 Å, all at 4.60 Å and all at 6.31 Å, +28. With each relaxed and with the full k-points, this state lies 163 meV per Fe below parallel spins. The order that is lowest in the list ends 6.5 meV per Fe above this one. The list leaves out further states, from −85 up.", "This order drops a symmetry axis through the Fe ions, whose partly filled d level can then take a filling of its orbitals that parallel spins may have missed. So its difference from parallel spins may not be a coupling of the spins and isn't counted as one, and the order is in doubt.", "This order strains the crystal by up to 0.9% and shifts atoms by up to 0.09 Å, which is averaged out in the structure above. Before that averaging, Fe has 5 O at 1.95 to 2.16 Å.", "Band gap (vdW-DF3-opt2): none, as the valence and conduction bands overlap, by at least 0.15 eV. The density of states at the Fermi level, averaged over about 0.1 eV, is 0.22 per eV per atom."], "on_the_method": {"caveats": ["This order drops a symmetry axis through the Fe ions, whose partly filled d level can then take a filling of its orbitals that parallel spins may have missed. So its difference from parallel spins may not be a coupling of the spins and isn't counted as one, and the order is in doubt."]}}, "run_times": {"this_calculation": ["VASP, vdW-DF3-opt2 single point, 19 runs: from 26 s (7 atoms, 64 k-points, spin-polarised, light settings) to 12 min (14 atoms, 400 k-points, spin-polarised) on 16 vCPUs, summing to 42 min.", "VASP, vdW-DF3-opt2 single point, 3 runs (28 atoms, spin-polarised): from 7.5 min (64 k-points, light settings) to 28 min (200 k-points) on 32 vCPUs, summing to 44 min.", "The learned potential PET-OMat, finite-difference Hessian to precondition DFT's relaxation, 3 runs: from 7 s (7 atoms) to 10 s (28 atoms) on 4 vCPUs (Intel Xeon), summing to 26 s.", "VASP, vdW-DF3-opt2 relaxation, 2 runs (spin-polarised): 9.6 min (7 atoms, 338 k-points, 4 steps) and 27 min (14 atoms, 120 k-points, 6 steps) on 16 vCPUs.", "VASP, vdW-DF3-opt2 relaxation (28 atoms, 60 k-points, spin-polarised, 6 steps): 60 min on 32 vCPUs (Intel Xeon).", "VASP, vdW-DF3-opt2 single point with band energies (14 atoms, 400 k-points, bands at 879 k-points, spin-polarised): 74 min on 16 vCPUs (AMD EPYC).", "Together these used 96 vCPU-hours."]}}